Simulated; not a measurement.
{"formula": "Zr3Co2Ru", "space_group": "Cmmm", "property": "Bader charges", "method": {"name": "r²SCAN, with Bader's analysis of the density", "program": "our DFT code", "known_error": "In our tests on over 100 crystals, our DFT code's and VASP's mean charges of an element differed by 0.01 e in the median, and by about 0.3 e at most, in perchlorates, where our DFT code's match a calculation with all the electrons."}, "notes": ["A Bader charge is not an oxidation state: in a salt it's usually smaller, and in an alloy it also counts how the atoms share the space.", "Our own script averages the atoms' charges, and gives any maximum of the density on a bond between two like atoms of a non-metal or metalloid to those atoms.", "Electrons between the atoms, as in an electride, count as an atom's unless the density has a maximum there.", "The remaining notes are on the crystal's structure and ground state.", "r²SCAN puts the magnetic metals Cr, Fe and Co too low in energy beside many of their compounds, so one that has been made can seem unstable, most of all where that element is among its competing phases.", "r²SCAN can give a metal moments that are too large, or that the real one lacks, and can choose the wrong order."], "structure": {"cell": {"a": 4.573, "b": 13.736, "c": 3.215}, "sites": [["Zr", "2a", 0, 0, 0], ["Zr", "4i", 0, 0.3315, 0], ["Co", "4j", 0, 0.1661, 0.5], ["Ru", "2c", 0.5, 0, 0.5]], "relaxed_in": "r²SCAN", "starting_structure": "a calculated one from the Alexandria database"}, "values": {"mean_charges_e": {"Zr": 1.41, "Co": -1.24, "Ru": -1.77}, "mean_basin_volumes_Å3": {"Zr": 14.0, "Co": 18.2, "Ru": 22.5}}, "ground_state": {"method": "r²SCAN", "program": "our DFT code", "energy_above_hull_meV_per_atom": 8, "magnetic_order": "ferromagnetic"}, "run_times": {"this_property": ["Our DFT code, r²SCAN single point with Bader charges (6 atoms, 864 k-points, spin-polarised): 1.9 min on 4 vCPUs (Intel Xeon)."]}}